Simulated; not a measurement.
{"formula": "WMnPt2", "space_group": "P4/mmm", "property": "relaxed structure and formation energy", "method": {"name": "r²SCAN", "program": "our DFT code", "known_error": "On magnetic metals in our tests, it missed measured formation enthalpies by 0.08 eV per atom and volumes by 2% on average. Its competing phases and elements may have used any of our builds. Put on one zero, their energies agreed within 0.13 meV per atom in nine of ten, but about one magnetic run in fifty ended in another state."}, "notes": ["A learned potential took the relaxation's first steps, and DFT finished it. No distortion of lower symmetry was looked for, except any that an order of spins or orbitals brings, so the crystal may be unstable against one.", "The values with spin–orbit coupling rest on a further run, with no atom moved and the spins started along c. All the others leave it out. In our tests on six compounds, our DFT code and VASP differed by 0.01 eV per atom on average in the coupling's effect on the formation energy.", "The hull is built from a list of measured and predicted phases of these elements, in the same method. Most of those were relaxed by a learned potential and then loosely by DFT, which in a few left the potential's cell as it was.", "In our tests the cohesive energies of 22 transition metals missed by 0.4 eV per atom on average, and a compound carries its elements' errors in proportion.", "The states at the Fermi level are averaged over about 0.1 eV.", "The formation energy is relative to bcc W, antiferromagnetic δ-Mn (lower in r²SCAN than its usual form) and fcc Pt.", "Our list of phases has no other structure of this formula, so none was compared.", "r²SCAN can give a metal moments that are too large, or that the real one lacks, and can choose the wrong order."], "values": {"formation_energy_eV_per_atom": -0.454, "energy_above_hull_meV_per_atom": 56, "cohesive_energy_eV_per_atom": 6.09, "band_gap_eV": 0.0, "states_at_fermi_level_per_eV_per_atom": 0.58, "unenhanced_sommerfeld_coefficient_mJ_per_K2_per_mol_of_atoms": 1.36, "density_g_per_cm3": 17.43, "volume_Å3_per_atom": 14.98, "magnetic_order": "antiferromagnetic", "kind_of_order_is_decided_in_this_method": true, "net_moment_μB_per_formula_unit": 0.0, "formation_energy_with_spin_orbit_eV_per_atom": -0.436, "band_gap_with_spin_orbit_eV": 0.0, "states_at_fermi_level_with_spin_orbit_per_eV_per_atom": 0.6, "dimensions_of_bonding": 3, "is_polar": false, "nearest_neighbours_Å": {"Mn–Mn": 2.76, "Pt–Pt": 2.76, "W–W": 2.76}, "neighbours": {"W": "4 W at 2.76 Å and 8 Pt at 2.78 Å [cuboctahedron]", "Mn": "4 Mn at 2.76 Å and 8 Pt at 2.76 Å [cuboctahedron]", "Pt": "4 Pt at 2.76 Å, 4 Mn at 2.76 Å and 4 W at 2.78 Å [cuboctahedron]"}, "shortest_distances_of_other_pairs_Å": {"W–Mn": 3.94}, "lowest_mixture_of_other_formulas": [{"formula": "MnPt", "space_group": "P4/mmm", "share_of_atoms": 0.5, "formation_energy_eV_per_atom": -0.76, "structure_is_from": "the Materials Project"}, {"formula": "WPt2", "space_group": "Immm", "share_of_atoms": 0.375, "formation_energy_eV_per_atom": -0.348, "structure_is_from": "the Materials Project"}, {"formula": "W", "share_of_atoms": 0.125}], "energy_above_that_mixture_meV_per_atom": 56}, "structure": {"cell": {"a": 2.759, "c": 7.872}, "sites": [["W", "1a", 0, 0, 0], ["Mn", "1b", 0, 0, 0.5], ["Pt", "2h", 0.5, 0.5, 0.2511]], "relaxed_in": "r²SCAN", "before_relaxation": {"source": "a calculated one from the Alexandria database", "space_group": "P4/mmm", "cell": {"a": 2.8, "c": 7.806}, "sites": [["W", "1a", 0, 0, 0], ["Mn", "1b", 0, 0, 0.5], ["Pt", "2h", 0.5, 0.5, 0.2515]]}}, "run_times": {"relaxation_and_ground_state": ["The learned potential PET-OMat, first guess at the structure, which DFT may not use (4 atoms): 11 s on 4 vCPUs (AMD EPYC).", "Our DFT code, r²SCAN single point, 14 runs (spin-polarised): from 5 s (4 atoms, 128 k-points) to 40 s (8 atoms, 324 k-points, light settings) on 4 vCPUs (Intel Xeon), summing to 3.8 min.", "Our DFT code, r²SCAN single point, 3 runs (16 atoms, spin-polarised, light settings): from 7 s (150 k-points) to 15 s (256 k-points) on 16 vCPUs (AMD EPYC), summing to 32 s.", "Our DFT code, r²SCAN relaxation (4 atoms, 588 k-points, spin-polarised, 5 steps): 16 s on 4 vCPUs (Intel Xeon).", "Our DFT code, r²SCAN relaxation, 3 runs (spin-polarised, 5 steps): from 8 s (8 atoms, 400 k-points) to 9 s (4 atoms, 3,468 k-points) on 16 vCPUs (AMD EPYC), summing to 25 s.", "Our DFT code, r²SCAN single point with band energies (8 atoms, 800 k-points, bands at 172 k-points, spin-polarised): 16 s on 16 vCPUs (AMD EPYC).", "Our DFT code, r²SCAN single point with density of states (8 atoms, 144 k-points, 1,152-point k-mesh for the density of states, spin-polarised): 28 s on 4 vCPUs (Intel Xeon).", "Our DFT code, r²SCAN+SOC single point with density of states (8 atoms, 144 k-points, 1,152-point k-mesh for the density of states): 20 s on 16 vCPUs (AMD EPYC).", "Together these used 43 vCPU-minutes."]}}